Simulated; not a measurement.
{"formula": "Dy3Ir3Ga8", "space_group": "Immm", "property": "electric field gradients and quadrupole couplings", "method": {"name": "r²SCAN", "program": "our DFT code", "known_error": "These runs use's own PAW data, which differ from the ground state's."}, "notes": ["The gradients are for atoms at rest. Vzz is the tensor's principal value of largest size. A coupling is the size of eQVzz/h, for the isotope's tabulated quadrupole moment Q (Stone, IAEA, INDC(NDS)-0833, 2021). A site's number counts its element's sites in the structure's order.", "Spin–orbit coupling is left out, which can move the gradients at and beside Ir. In our tests it moved some heavy elements' by next to nothing, and Bi's in Bi₂Se₃ by over half.", "In our tests on five metals of lanthanides with 4f in the core, each relaxed in both codes, our DFT code's and VASP's gradients at atoms other than the lanthanide and Pt differed by up to a quarter, and small ones and their asymmetries by more.", "Any hyperfine field from the 4f moments of Dy is left out.", "The remaining notes are on the crystal's structure and ground state.", "Dy is calculated as trivalent, with its 4f electrons held in the core, so their moment and levels are left out. Its PAW file is pslibrary's, regenerated with an added f projector that was set by agreement with VASP.", "The ground state's values with spin–orbit coupling are our DFT code's without it, plus the changes that VASP finds in r²SCAN, since our DFT code can't add it with our PAW files that hold 4f electrons in the core."], "caution": "Some of these results are doubtful; see the notes after them.", "structure": {"cell": {"a": 4.165, "b": 9.759, "c": 12.28}, "sites": [["Dy", "2a", 0, 0, 0], ["Dy", "4i", 0, 0, 0.3307], ["Ir", "2d", 0.5, 0, 0.5], ["Ir", "4h", 0, 0.222, 0.5], ["Ga", "8l", 0, 0.2843, 0.1231], ["Ga", "8l", 0, 0.3704, 0.3299]], "relaxed_in": "r²SCAN", "starting_structure": "a calculated one from the Materials Project"}, "values": {"sites": {"Dy1": {"Vzz_1e21_V_per_m2": null}, "Dy2": {"Vzz_1e21_V_per_m2": null}, "Ir1": {"Vzz_1e21_V_per_m2": -8.09, "asymmetry": 0.08, "Vzz_axis": "along b", "isotope": "191Ir", "quadrupole_coupling_size_MHz": 160, "highest_NQR_line_MHz": 79.9}, "Ir2": {"Vzz_1e21_V_per_m2": -6.48, "asymmetry": 0.16, "Vzz_axis": "along c", "isotope": "191Ir", "quadrupole_coupling_size_MHz": 128, "highest_NQR_line_MHz": 64.2}, "Ga1": {"Vzz_1e21_V_per_m2": -3.06, "asymmetry": 0.4, "isotope": "69Ga", "quadrupole_coupling_size_MHz": 12.7, "highest_NQR_line_MHz": 6.49}, "Ga2": {"Vzz_1e21_V_per_m2": -6.92, "asymmetry": 0.2, "isotope": "69Ga", "quadrupole_coupling_size_MHz": 28.6, "highest_NQR_line_MHz": 14.4}}}, "ground_state": {"method": "r²SCAN", "program": "our DFT code", "energy_above_hull_meV_per_atom": 57, "magnetic_order_without_4f_moments": "none"}, "notes_on_the_results": {"notes": ["In 10²¹ V/m², Vzz comes out as −5.94 (asymmetry 0.50) at Dy1 and −10.1 (asymmetry 0.96) at Dy2. That isn't given as a value, since the 4f electrons are frozen as a round shell, which leaves out their own gradient.", "By Löwdin's projections in our DFT code, Ir1's d orbitals hold 8.04 electrons, and dxy + dx²−y² − (dxz + dyz)/2 − dz² is +0.10, with z along the axis of Vzz; Ir2's d orbitals hold 8.07 electrons, and dxy + dx²−y² − (dxz + dyz)/2 − dz² is −0.02, with z along the axis of Vzz. These counts move charge from anions to cations, so they compare only between sites with like neighbours, and to about 0.03 electron. A positive imbalance makes Vzz more positive, but uneven p orbitals, which aren't counted, often outweigh it.", "The gradient at Ir1 and Ir2 is less sure than the known error says.", "At Ga1 and Ga2, a coarser mesh of k-points may change the gradient by up to a quarter, or by 0.04 × 10²¹ V/m² where it is small.", "Where the asymmetry is near 1, Vzz's sign and axis say little."]}, "run_times": {"this_property": ["Our DFT code, r²SCAN single point with electric field gradients (14 atoms, 768 k-points): 84 s on 4 vCPUs (Intel Xeon).", "Our DFT code, r²SCAN single point with electric field gradients on a coarser k-mesh as a check (14 atoms, 375 k-points): 15 s on 4 vCPUs (AMD EPYC).", "Our DFT code, r²SCAN single point (14 atoms, 375 k-points): 21 s on 16 vCPUs (AMD EPYC).", "Together these used 12 vCPU-minutes."]}}